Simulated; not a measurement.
{"formula": "BaAl2Sb2O7", "space_group": "R32", "property": "point defect", "of": {"defect": "Te on Sb's site"}, "method": {"name": "r²SCAN supercell at one k-point, searched from several starting structures in PBEsol, corrected for its size, and set against HSE06's band edges", "program": "VASP 6.6.1, with our DFT code for the band edges and the permittivity, and pydefect 0.10.1 for the correction", "known_error": "Twenty donors' levels were 0.15 eV from measured ones on average, but the seven deeper than 0.1 eV were 0.4 off and the worst 1.4; formation energies were 0.5 eV off for Schottky and Frenkel pairs, nearly all in halides, and a like calculation of neutral oxygen vacancies was 0.8 eV off."}, "notes": ["Charges from +1 to −3 were calculated, in a supercell of 48 atoms whose images lie 10.2 Å apart. There, at one mean-value k-point, away from Γ, VASP relaxed 14 defect structures with PBEsol, and then, with r²SCAN, the best at each charge that the defect held. A relaxation stops, often at its first step in the second functional, once it is predicted to gain under 4 meV more in the first or 8 meV in the second, and that gain is counted. One that runs out of steps may have up to 50 meV left. The size correction (after Kumagai and Oba) uses a static permittivity of 6.3 to 9.1 by axis.", "Only the nearest neighbours are listed, so longer bonds may be left out.", "The remaining notes are on the crystal's structure and ground state.", "The gap in r²SCAN is typically 20 to 30% too narrow, by our tests."], "caution": "Some of these results are doubtful; see the notes after them.", "values": {"stable_charges": null, "transition_levels": null, "formation_energy_with_fermi_level_at_valence_band_top_eV": null, "formation_energy_with_fermi_level_in_mid_gap_eV": null}, "structure": {"cell": {"a": 5.461, "c": 24.014}, "sites": [["Ba", "3a", 0, 0, 0], ["Al", "6c", 0, 0, 0.4286], ["Sb", "6c", 0, 0, 0.2205], ["O", "3b", 0, 0, 0.5], ["O", "18f", -0.0001, 0.5899, 0.0691]], "relaxed_in": "r²SCAN", "starting_structure": "a calculated one from the Materials Project"}, "ground_state": {"method": "r²SCAN", "program": "our DFT code", "energy_above_hull_meV_per_atom": 2, "magnetic_order": "none"}, "notes_on_the_results": {"notes": ["The band edges are HSE06's, by our DFT code, 4.4 eV apart. Aligned by the mean electrostatic potential, HSE06's valence-band top lies 0.46 eV below r²SCAN's, and its conduction-band bottom 0.22 eV above r²SCAN's, whose gap is 3.76 eV with the supercell's settings. These values leave out spin–orbit coupling, which hardly changes the ground state's gap. Unless it is said below, a deep level stays put while those edges move, so its depth changes by that edge's shift.", "The defect's levels aren't settled, since at a charge of −3 the whole cell rearranged. Started from the same rearrangement, the perfect supercell gains nothing that matters in PBEsol, so the rearrangement is the defect's own, and reaches too far for this cell.", "The study goes on without counting those runs of the defect, so none of the numbers below is settled. As the Fermi level rises through the gap, the defect's charge goes from +1 to 0, then −1, then −2, then −3. (+1/0) lies 3.23 eV above the valence-band top and 1.21 eV below the conduction-band bottom. (0/−1) lies 3.55 eV above the valence-band top and 0.89 eV below the conduction-band bottom. (−1/−2) lies 4.01 eV above the valence-band top and 0.43 eV below the conduction-band bottom. (−2/−3) lies 4.43 eV above the valence-band top and 0.01 eV below the conduction-band bottom. A missing state could only deepen the donor level.", "At a charge of +1, it has 3 O at 1.88 Å, where Sb had 3 O at 1.96 Å. At a charge of 0, with one unpaired electron and 47% of the atoms' spin on one Te, it has 3 O at 1.93 to 2.02 Å, where Sb had 3 O at 1.96 Å. At a charge of −1, it has 2 O at 1.96 Å, where Sb had 3 O at 1.96 Å (of which 1 O is now 2.79 Å away), and lies 0.6 Å off the site. At a charge of −2, with one unpaired electron and 44% of the atoms' spin on one Te, it has 2 O at 2.05 to 2.10 Å, where Sb had 3 O at 1.96 Å (of which 1 O is now 2.95 Å away), and lies 0.6 Å off the site. At a charge of −3, it has 2 O at 2.20 to 2.26 Å, where Sb had 3 O at 1.96 Å (of which 1 O is now 3.09 Å away), and lies 0.8 Å off the site.", "Formation energy, not settled: 1.76 eV with the Fermi level in mid-gap (−0.46 eV at the valence-band top and 1.44 eV at the conduction-band bottom), under the conditions of growth that favour the defect most, with chemical potentials, counted from the elements at 0 K, of −0.21 eV for Te and 0.00 eV for Sb, in equilibrium with elemental Sb and solid Sb₈Te₉. Where the energy is below zero, the defect would form until it had moved the Fermi level. These energies put the crystal 2 meV per atom above its competing phases of other formulas, which is within the functional's error, so it is taken as level with them, which narrows the chemical potentials' range or fixes them.", "At a charge of 0 the defect can capture a hole from the valence-band top, which frees 3.23 eV. Its luminescence isn't settled, since its levels aren't, so these numbers are only for information. The atoms then move, by 6.2 amu^½ Å in mass-weighted distance, and give 1.26 eV to phonons, so the emission peaks at 1.97 eV. Of that relaxation, 0.44 eV is the correction for the cell's size, mostly for the ions' polarisation beyond it. The motion and its forces are only those within the cell. By the forces that set off that motion, the phonons' mean energy is 56 meV, and so the Huang–Rhys factor is 22. That makes the band 0.63 eV wide at half its height in the cold, and 0.70 eV at 300 K. The two states' parabolas cross 0.77 eV up, which is the classical barrier to capture without light. Any error in HSE06's gap passes into these energies.", "At a charge of −3 at least one starting structure didn't settle, or rearranged the whole cell, and is left out. That near the conduction-band bottom, and at so high a charge, (−2/−3) may not lie in the gap at all, given the error of the correction for the cell's size.", "These further numbers aren't settled. Another state at a charge of −3 isn't counted, since the whole cell rearranged. If it is counted, then by r²SCAN's own states, at +1, 0, −1, −2 and −3, (−1/−3) lies 0.48 eV below the conduction-band bottom."]}, "run_times": {"this_property": ["Our DFT code, r²SCAN single point (12 atoms, 49 k-points): 8 s on 4 vCPUs (AMD EPYC).", "Our DFT code, HSE06 single point with band energies (12 atoms, 36 k-points, bands at 2 k-points): 34 s on 16 vCPUs (AMD EPYC).", "Our DFT code, r²SCAN single point with band energies (12 atoms, 108 k-points, bands at 4 k-points): 12 s on 4 vCPUs (AMD EPYC).", "Our DFT code, r²SCAN DFPT Γ-point phonons, permittivity and Born charges with their ground state (12 atoms, 49 k-points, further k-points of its own for the field's response): 14 s on 16 vCPUs (AMD EPYC).", "pydefect, finite-size charge corrections, 18 runs: 2 to 3 s each on 4 vCPUs, summing to 44 s.", "Its runs, timed or not, include those on the perfect crystal, and any on an element, but not those behind its hull of competing phases."]}}